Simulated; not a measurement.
{"formula": "KSr2SbCl8", "space_group": "P2/m", "property": "spin–orbit splittings at the band edges", "method": {"name": "r²SCAN with spin–orbit coupling", "program": "dft", "known_error": "In our tests on 11 semiconductors with no atom heavier than tellurium, r²SCAN's split-off energies were typically 5% under the measured ones (in Carrier and Wei, arXiv:cond-mat/0403409), while its gaps are usually too narrow, and its spin splittings have had only one test against measurement (Sakano et al., arXiv:1205.3005)."}, "notes": ["The bands, and so the gap, were made self-consistent with spin–orbit coupling, with no atom moved.", "The crystal has an inversion, which with time reversal keeps every level twofold, so no band's spins are split.", "Coordinates of k are in the reciprocal axes of the conventional cell.", "The remaining notes are on the crystal's structure and ground state.", "The gap of a halide in r²SCAN+rVV10 is typically 25 to 35% too narrow, by our tests.", "With spin–orbit coupling a gap in r²SCAN+rVV10 is usually too narrow, so it needn't be nearer the real one than the gap without."], "structure": {"cell": {"a": 6.457, "b": 8.89, "c": 6.515, "beta": 90.39}, "sites": [["K", "1a", 0, 0, 0], ["Sr", "2l", 0.5, 0.2483, 0.5], ["Sb", "1b", 0, 0.5, 0], ["Cl", "2m", 0.2569, 0, 0.3759], ["Cl", "2n", 0.2403, 0.5, 0.3429], ["Cl", "4o", 0.2422, 0.2836, 0.8598]], "relaxed_in": "r²SCAN+rVV10", "starting_structure": "a calculated one from the Alexandria database"}, "values": {"r²SCAN_gap_without_the_coupling_eV": 3.36, "r²SCAN_gap_with_the_coupling_eV": 3.24, "valence_top_at": "zone-boundary point k = (0.5, 0.5, 0)", "conduction_bottom_at": "zone-boundary point k = (0.5, 0, 0)", "valence_spin_splitting_meV": 0, "valence_spin_splitting_coefficient_α_eV_Å": 0, "conduction_spin_splitting_meV": 0, "conduction_spin_splitting_coefficient_α_eV_Å": 0}, "ground_state": {"method": "r²SCAN+rVV10", "program": "dft", "energy_above_hull_meV_per_atom": 89, "magnetic_order": "none"}, "notes_on_the_results": {"notes": ["Without the coupling, the conduction edge at the zone-boundary point k = (0.5, 0.5, 0) has three levels within 969 meV. With it, the second pair of levels there lies 841 meV higher than the first, and the third 1.19 eV higher. The closest fit to one threefold level has a split-off energy of 578 meV. That doesn't count as a value, since levels so far apart may be unrelated, and fit by chance.", "Without the coupling, the valence edge isn't a threefold level that lies clear of the other bands, so it gets no split-off energy."]}, "run_times": {"this_property": ["r²SCAN single point, 2 runs (12 atoms): 7 s (24 k-points) and 13 s (96 k-points) on 4 vCPUs (AMD EPYC).", "r²SCAN single point with band energies (12 atoms, 24 k-points, bands at 89 k-points): 21 s on 16 vCPUs (Intel Xeon).", "r²SCAN single point with band energies, 2 runs (12 atoms, 24 k-points): 18 s (bands at 20 k-points) and 21 s (bands at 31 k-points) on 4 vCPUs (Intel Xeon).", "r²SCAN+SOC single point with band energies (12 atoms, 24 k-points, with a search for the band edges over many further k-points): 24 s on 16 vCPUs (Intel Xeon).", "Together these used 16 vCPU-minutes."]}}